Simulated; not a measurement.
{"subject": "Diffusion of Se along the (10-11)[1-210] symmetric tilt boundary of Ru (hcp)", "series": ["Solutes and the host's own atoms diffusing along the (10-11)[1-210] symmetric tilt boundary of Ru (hcp), in which the moving element changes", "Diffusion of Se along grain boundaries of Ru (hcp), in which the boundary changes", "Diffusion of Se along the (10-11)[1-210] symmetric tilt boundary of metals, in which the host changes"], "method": "Plane-wave PAW r²SCAN, at a cutoff of 450 eV, with no spin–orbit coupling, zero-point energy, tunnelling or entropy. The periodic cell has 140 sites and one defect, 8.3 Å from its images. Its size is fixed, as are the atoms at its second boundary, 14.4 Å away. The perfect crystal's cell has 96 sites, and meshes that are about as dense. A learned potential proposed the defect's forms and the hops between them, some of several atoms at once, within about 4.5 Å of the boundary. An optimiser of ours then relaxed on r²SCAN's forces the forms that might be lowest, and the forms and saddles of the lowest routes, aiming at 0.03 eV/Å, on 6 k-points and with a Gaussian smearing of 0.25 eV. Those runs had no spin. It passed by those of the host's hops that the potential, corrected by the case's DFT results, put about 0.3 eV or more under their route's top. Hops in which atoms pass from site to site in a ring round the cell were left out. Each relaxed hop was traced from end to end, in steps that move no atom by more than about 1 Å, so a short one may have no points but its ends and its top. No frequencies were calculated. Each energy is a single point on 29 k-points, with a search for lower electronic states, extrapolated from a smearing of 0.15 eV. There the program solves a few k-points and interpolates to the rest, and the search's trials take a coarser mesh. The other methods are such single points on r²SCAN's deciding structures, on 29 k-points, scaled to their own volume of Ru: PBEsol (360 eV, lengths × 0.9954) and RPBE (360 eV, lengths × 1.0116). Lengths, charges and moments are r²SCAN's. A route is a chain of hops that carries Se on without end, at least partly along the named direction, and its migration barrier is its highest point over that defect's lowest form. A guest and its vacancy or extra atom travel together, within about half the cell's width, so routes on which they part are left out. Each activation energy counts from the lowest state in its own cell, so where the boundary binds the mover it can have a higher one than the crystal and still carry more. An activation energy adds the cost of forming that defect from the lowest state of Se in the same cell, with the host's atoms taken from or given to the perfect crystal.", "known_errors": "In random cases without a gap, a second search, twice as hard and on another potential, changed the easiest direction's value by 0.03 eV on average (2% of the mean value), and by over 0.1 eV in 4 of 32, and the other direction's by 0.02 eV on average (1% of the mean value), and by over 0.1 eV in 3 of 32. In tests, mostly of metals' grain boundaries, a new search in a cell of about twice the area changed the easiest direction's value by 0.15 eV on average (8% of the mean value), and by over 0.1 eV in 7 of 12, and the other direction's by 0.13 eV on average (6% of the mean value), and by over 0.1 eV in 3 of 11. One ordered boundary or interface at 0 K isn't a real one, which is more disordered and has many routes.", "lab_check": "This sort missed its lab check, of activation energies in metals. Differences between guests in one metal were off by 0.41 eV, or 148% of their measured size. Differences between metals' self-diffusion were off by 0.50 eV, or 54% of their measured size. Most guests' measurements are of the triple product, which includes segregation, and were compared with the route's top over the guest in the perfect crystal. The median of three of our higher-energy boundaries stood for a polycrystal. Each was taken in its easiest direction, though a real polycrystal needs the harder ones too.", "clean_boundary": {"method": "r²SCAN", "crystal": "hcp", "disorientation_deg": 57.59, "energy_J_m2": 0.591, "excess_volume_A": 0.06, "work_of_separation_J_m2": 5.73, "roomiest_hole_radius_A": 1.89, "roomiest_hole_radius_in_the_bulk_A": 1.89, "repeat_in_coincidence_cells": 1, "found_by": "A search of 1,969 trials on interatomic potentials, ranked by the learned PET-MAD, varied the grains' slide, the boundary's number of atoms and its repeat, at the crystal's composition. r²SCAN relaxed the lowest candidates, and this is the lowest of those that ended soundly, or the simplest that ties with it."}, "in_the_perfect_crystal": [{"defect": "Se on a site", "searched": {"PET-MAD": {"starts": 5, "forms": 1}, "r²SCAN": {"forms": 1}}, "forms": [{"form": "A", "Se": {"neighbours_A": {"Ru": [2.67, 2.67, 2.67, 2.67, 2.68, 2.68, 2.75, 2.75, 2.76, 2.76, 2.76, 2.76]}, "next_atom_beyond_those_A": 3.78, "Voronoi_volume_A3": 14.1, "from_the_nearest_Ru_site_A": 0.01, "Bader_charge_e": -0.33}, "over_the_lowest_form_eV": {"r²SCAN": 0.0}}], "lowest_form_over_the_lowest_state_of_Se_here_eV": {"r²SCAN": 0.0, "PBEsol": 0.0, "RPBE": 0.0}}, {"defect": "Se in place of Ru, with one Ru vacancy", "searched": {"PET-MAD": {"starts": 40, "forms": 11, "paths": 32}, "r²SCAN": {"forms": 2, "paths": 2, "further_tops_looked_at": 1}}, "forms": [{"form": "A", "Se": {"neighbours_A": {"Ru": [2.53, 2.53, 2.55, 2.55, 2.78, 2.78, 2.81, 2.95, 2.95, 2.96, 2.96]}, "next_atom_beyond_those_A": 3.55, "Voronoi_volume_A3": 16.0, "from_the_nearest_Ru_site_A": 0.37, "Bader_charge_e": -0.33}, "emptiest_Ru_site_before_it_was_emptied": {"neighbours_A": {"Ru": [2.64, 2.64, 2.64, 2.64, 2.64, 2.64, 2.7, 2.7, 2.7, 2.7, 2.7, 2.7]}, "next_atom_beyond_those_A": 3.78, "Voronoi_volume_A3": 13.5}, "nearest_atom_to_that_site_now_A": 2.27, "Se_to_that_A": 2.27, "over_the_lowest_form_eV": {"r²SCAN": 0.0}}, {"form": "B", "Se": {"neighbours_A": {"Ru": [2.56, 2.56, 2.61, 2.64, 2.7, 2.7, 2.8, 2.8, 2.87, 2.93, 3.05]}, "next_atom_beyond_those_A": 3.59, "Voronoi_volume_A3": 15.7, "from_the_nearest_Ru_site_A": 0.28, "Bader_charge_e": -0.35}, "emptiest_Ru_site_before_it_was_emptied": {"neighbours_A": {"Ru": [2.64, 2.64, 2.64, 2.64, 2.64, 2.64, 2.7, 2.7, 2.7, 2.7, 2.7, 2.7]}, "next_atom_beyond_those_A": 3.78, "Voronoi_volume_A3": 13.5}, "nearest_atom_to_that_site_now_A": 2.42, "Se_to_that_A": 2.42, "over_the_lowest_form_eV": {"r²SCAN": 0.12}}], "lowest_form_over_the_lowest_state_of_Se_here_eV": {"r²SCAN": 1.99, "PBEsol": 2.25, "RPBE": 1.89}, "main_hops": [{"hop": 1, "between_forms": ["A", "A"], "atoms_that_move_A": [["Se", 1.9]], "Se_at_the_top": {"neighbours_A": {"Ru": [2.39, 2.39, 2.39, 2.39]}, "next_atom_beyond_those_A": 3.03, "Voronoi_volume_A3": 17.2, "Bader_charge_e": -0.24}, "top_over_its_two_ends_eV": {"r²SCAN": [0.16, 0.16]}, "top_over_the_lowest_form_eV": {"r²SCAN": 0.16}}, {"hop": 2, "between_forms": ["A", "B"], "atoms_that_move_A": [["Ru", 2.67]], "Ru_at_the_top": {"neighbours_A": {"Se": [2.38], "Ru": [2.45, 2.5, 2.63, 2.8, 2.86]}, "next_atom_beyond_those_A": 3.13, "Voronoi_volume_A3": 17.5, "Bader_charge_e": 0.08}, "top_over_its_two_ends_eV": {"r²SCAN": [2.05, 1.92]}, "top_over_the_lowest_form_eV": {"r²SCAN": 2.05}}], "lowest_route_in_any_direction": {"hops_in_a_repeat": 6, "repeat_A": 4.26, "highest_hop": 2, "migration_barrier_eV": {"r²SCAN": 2.05, "PBEsol": 2.08, "RPBE": 1.89}}}, {"defect": "Se as an interstitial, or on a site beside an interstitial Ru atom", "not_calculated": "The learned potential put this defect's forms, and any routes that it found, over 1 eV above another's."}], "at_the_boundary": [{"defect": "Se on a site", "searched": {"PET-MAD": {"starts": 22, "forms": 6}, "r²SCAN": {"forms": 1}}, "forms": [{"form": "A", "Se": {"height_A": 0.0, "neighbours_A": {"Ru": [2.52, 2.52, 2.64, 2.64, 2.65, 2.65, 2.65, 2.68, 2.68, 2.73, 2.74]}, "next_atom_beyond_those_A": 3.71, "Voronoi_volume_A3": 13.5, "from_the_nearest_Ru_site_A": 0.06, "Bader_charge_e": -0.37}, "over_the_lowest_form_eV": {"r²SCAN": 0.0}}], "lowest_form_over_the_lowest_state_of_Se_here_eV": {"r²SCAN": 0.0, "PBEsol": 0.0, "RPBE": 0.0}}, {"defect": "Se in place of Ru, with one Ru vacancy", "searched": {"PET-MAD": {"starts": 134, "forms": 109, "paths": 364}, "r²SCAN": {"forms": 11, "paths": 13, "further_tops_looked_at": 10}}, "forms": [{"form": "A", "Se": {"height_A": 0.0, "neighbours_A": {"Ru": [2.5, 2.5, 2.51, 2.52, 2.54, 2.66, 2.8, 2.81, 2.82, 3.0]}, "next_atom_beyond_those_A": 3.45, "Voronoi_volume_A3": 14.8, "from_the_nearest_Ru_site_A": 0.28, "Bader_charge_e": -0.36}, "emptiest_Ru_site_before_it_was_emptied": {"height_A": 0.0, "neighbours_A": {"Ru": [2.53, 2.53, 2.61, 2.61, 2.61, 2.61, 2.62, 2.62, 2.62, 2.7, 2.7]}, "next_atom_beyond_those_A": 3.7, "Voronoi_volume_A3": 13.0}, "nearest_atom_to_that_site_now_A": 2.43, "Se_to_that_A": 2.43, "over_the_lowest_form_eV": {"r²SCAN": 0.0}}, {"form": "B", "Se": {"height_A": 0.0, "neighbours_A": {"Ru": [2.51, 2.51, 2.58, 2.59, 2.62, 2.66, 2.66, 2.68, 2.72, 2.79, 2.82]}, "next_atom_beyond_those_A": 3.66, "Voronoi_volume_A3": 13.5, "from_the_nearest_Ru_site_A": 0.09, "Bader_charge_e": -0.33}, "emptiest_Ru_site_before_it_was_emptied": {"height_A": 0.0, "neighbours_A": {"Ru": [2.53, 2.53, 2.61, 2.61, 2.61, 2.61, 2.62, 2.62, 2.62, 2.7, 2.7]}, "next_atom_beyond_those_A": 3.7, "Voronoi_volume_A3": 13.0}, "nearest_atom_to_that_site_now_A": 2.41, "Se_to_that_A": 5.01, "over_the_lowest_form_eV": {"r²SCAN": 0.56}}, {"form": "C", "Se": {"height_A": 0.0, "neighbours_A": {"Ru": [2.44, 2.47, 2.54, 2.55]}, "next_atom_beyond_those_A": 2.88, "Voronoi_volume_A3": 16.5, "from_the_nearest_Ru_site_A": 0.58, "Bader_charge_e": -0.31}, "emptiest_Ru_site_before_it_was_emptied": {"height_A": 0.0, "neighbours_A": {"Ru": [2.53, 2.53, 2.61, 2.61, 2.61, 2.61, 2.62, 2.62, 2.62, 2.7, 2.7]}, "next_atom_beyond_those_A": 3.7, "Voronoi_volume_A3": 13.0}, "nearest_atom_to_that_site_now_A": 2.04, "Se_to_that_A": 2.04, "over_the_lowest_form_eV": {"r²SCAN": 0.66}}, {"form": "D", "Se": {"height_A": 0.0, "neighbours_A": {"Ru": [2.57, 2.57, 2.58, 2.58, 2.8, 2.8, 2.91, 2.92, 3.13, 3.13, 3.13, 3.13]}, "next_atom_beyond_those_A": 3.46, "Voronoi_volume_A3": 16.5, "from_the_nearest_Ru_site_A": 0.39, "Bader_charge_e": -0.32}, "emptiest_Ru_site_before_it_was_emptied": {"height_A": 0.0, "neighbours_A": {"Ru": [2.53, 2.53, 2.61, 2.61, 2.61, 2.61, 2.62, 2.62, 2.62, 2.7, 2.7]}, "next_atom_beyond_those_A": 3.7, "Voronoi_volume_A3": 13.0}, "nearest_atom_to_that_site_now_A": 2.23, "Se_to_that_A": 2.23, "over_the_lowest_form_eV": {"r²SCAN": 0.75}}, {"form": "E", "Se": {"height_A": 0.0, "neighbours_A": {"Ru": [2.53, 2.53, 2.53, 2.53, 2.64, 2.64, 2.73, 2.73, 2.97, 2.97]}, "next_atom_beyond_those_A": 3.55, "Voronoi_volume_A3": 15.6, "from_the_nearest_Ru_site_A": 0.35, "Bader_charge_e": -0.35}, "emptiest_Ru_site_before_it_was_emptied": {"height_A": 0.0, "neighbours_A": {"Ru": [2.62, 2.62, 2.62, 2.7, 2.7, 2.72, 2.72, 2.72, 2.72, 2.89, 2.89, 2.89, 2.89]}, "next_atom_beyond_those_A": 3.77, "Voronoi_volume_A3": 14.1}, "nearest_atom_to_that_site_now_A": 2.27, "Se_to_that_A": 2.27, "over_the_lowest_form_eV": {"r²SCAN": 0.89}}, {"form": "F", "Se": {"height_A": 0.59, "neighbours_A": {"Ru": [2.45, 2.53, 2.58, 2.65, 2.66, 2.67, 2.74]}, "next_atom_beyond_those_A": 3.02, "Voronoi_volume_A3": 16.6, "from_the_nearest_Ru_site_A": 0.62, "Bader_charge_e": -0.32}, "emptiest_Ru_site_before_it_was_emptied": {"height_A": 1.88, "neighbours_A": {"Ru": [2.61, 2.61, 2.61, 2.67, 2.68, 2.68, 2.7, 2.7, 2.72, 2.72, 2.72, 2.72]}, "next_atom_beyond_those_A": 3.76, "Voronoi_volume_A3": 13.6}, "nearest_atom_to_that_site_now_A": 2.22, "Se_to_that_A": 2.22, "over_the_lowest_form_eV": {"r²SCAN": 1.05}}], "lowest_form_over_the_lowest_state_of_Se_here_eV": {"r²SCAN": 1.45, "PBEsol": 1.65, "RPBE": 1.38}, "main_hops": [{"hop": 1, "between_forms": ["E", "D"], "atoms_that_move_A": [["Se", 1.88]], "Se_at_the_top": {"height_A": 0.0, "neighbours_A": {"Ru": [2.41, 2.41, 2.41, 2.41]}, "next_atom_beyond_those_A": 2.91, "Voronoi_volume_A3": 17.2, "Bader_charge_e": -0.26}, "top_over_its_two_ends_eV": {"r²SCAN": [0.11, 0.25]}, "top_over_the_lowest_form_eV": {"r²SCAN": 1.0}}, {"hop": 2, "between_forms": ["C", "B"], "atoms_that_move_A": [["Ru", 2.44], ["Se", 2.12]], "Se_at_the_top": {"height_A": 0.0, "neighbours_A": {"Ru": [2.35, 2.37, 2.43, 2.43, 2.44]}, "next_atom_beyond_those_A": 3.03, "Voronoi_volume_A3": 15.2, "Bader_charge_e": -0.23}, "top_over_its_two_ends_eV": {"r²SCAN": [1.47, 1.57]}, "top_over_the_lowest_form_eV": {"r²SCAN": 2.13}}, {"hop": 3, "between_forms": ["F", "D"], "atoms_that_move_A": [["Ru", 2.56]], "Ru_at_the_top": {"height_A": 0.67, "neighbours_A": {"Se": [2.34], "Ru": [2.45, 2.49, 2.64, 2.7, 2.78]}, "next_atom_beyond_those_A": 3.22, "Voronoi_volume_A3": 17.2, "Bader_charge_e": 0.09}, "top_over_its_two_ends_eV": {"r²SCAN": [1.65, 1.95]}, "top_over_the_lowest_form_eV": {"r²SCAN": 2.7}}], "lowest_route_along_[1-210]": {"hops_in_a_repeat": 5, "repeat_A": {"[1-210]": 2.7, "[10-1-2]": 0.0}, "highest_hop": 2, "migration_barrier_eV": {"r²SCAN": 2.13, "PBEsol": 2.3, "RPBE": 1.97}}, "lowest_route_along_[10-1-2]": {"hops_in_a_repeat": 10, "repeat_A": {"[1-210]": 1.35, "[10-1-2]": 4.86}, "highest_hop": 3, "migration_barrier_eV": {"r²SCAN": 2.7, "PBEsol": 2.78, "RPBE": 2.47}}}, {"defect": "Se as an interstitial, or on a site beside an interstitial Ru atom", "searched": {"PET-MAD": {"starts": 134, "forms": 40, "paths": 430}, "r²SCAN": {"forms": 5, "paths": 5, "further_tops_looked_at": 15}}, "forms": [{"form": "A", "Se": {"height_A": 1.28, "neighbours_A": {"Ru": [2.14, 2.27, 2.27, 2.28, 2.28]}, "next_atom_beyond_those_A": 2.81, "Voronoi_volume_A3": 11.8, "from_the_nearest_Ru_site_A": 1.28, "Bader_charge_e": -0.16}, "host_atoms_well_off_their_sites": 1, "over_the_lowest_form_eV": {"r²SCAN": 0.0}}, {"form": "B", "Se": {"height_A": 1.05, "neighbours_A": {"Ru": [2.18, 2.2, 2.21, 2.21, 2.55]}, "next_atom_beyond_those_A": 3.03, "Voronoi_volume_A3": 12.8, "from_the_nearest_Ru_site_A": 1.63, "Bader_charge_e": -0.08}, "over_the_lowest_form_eV": {"r²SCAN": 0.85}}, {"form": "C", "Se": {"height_A": 2.32, "neighbours_A": {"Ru": [2.24, 2.3, 2.33, 2.44, 2.54, 2.59, 2.64]}, "next_atom_beyond_those_A": 2.97, "Voronoi_volume_A3": 12.8, "from_the_nearest_Ru_site_A": 0.77, "Bader_charge_e": -0.26}, "Ru_atom_farthest_off_a_site": {"height_A": 1.38, "neighbours_A": {"Ru": [2.22, 2.28, 2.44, 2.57, 2.73, 2.74, 2.75], "Se": [2.24]}, "next_atom_beyond_those_A": 2.98, "Voronoi_volume_A3": 12.6, "from_the_nearest_Ru_site_A": 1.49}, "Se_to_that_A": 2.24, "host_atoms_well_off_their_sites": 1, "over_the_lowest_form_eV": {"r²SCAN": 1.51}}], "lowest_form_over_the_lowest_state_of_Se_here_eV": {"r²SCAN": 3.17, "PBEsol": 3.38, "RPBE": 2.93}, "main_hops": [{"hop": 1, "between_forms": ["A", "B"], "atoms_that_move_A": [["Se", 1.37]], "Se_at_the_top": {"height_A": 1.25, "neighbours_A": {"Ru": [2.17, 2.18, 2.19, 2.36, 2.57]}, "next_atom_beyond_those_A": 2.83, "Voronoi_volume_A3": 12.7, "Bader_charge_e": -0.14}, "top_over_its_two_ends_eV": {"r²SCAN": [0.99, 0.15]}, "top_over_the_lowest_form_eV": {"r²SCAN": 0.99}}, {"hop": 2, "between_forms": ["A", "C"], "atoms_that_move_A": [["Se", 2.3], ["Ru", 1.57]], "Se_at_the_top": {"height_A": 2.11, "neighbours_A": {"Ru": [2.16, 2.16, 2.26, 2.45, 2.58, 2.6, 2.68]}, "next_atom_beyond_those_A": 2.84, "Voronoi_volume_A3": 12.1, "Bader_charge_e": -0.23}, "top_over_its_two_ends_eV": {"r²SCAN": [2.83, 1.32]}, "top_over_the_lowest_form_eV": {"r²SCAN": 2.83}}], "lowest_route_along_[1-210]": {"hops_in_a_repeat": 2, "repeat_A": {"[1-210]": 2.7, "[10-1-2]": 0.0}, "highest_hop": 1, "migration_barrier_eV": {"r²SCAN": 0.99, "PBEsol": 1.08, "RPBE": 0.93}}, "lowest_route_along_[10-1-2]": {"hops_in_a_repeat": 6, "repeat_A": {"[1-210]": 1.35, "[10-1-2]": 4.86}, "highest_hop": 2, "migration_barrier_eV": {"r²SCAN": 2.83, "PBEsol": 2.96, "RPBE": 2.63}}}], "result": {"in the perfect crystal": {"carried_in_r²SCAN_by": "Se in place of Ru, with one Ru vacancy", "activation_energy_eV": {"r²SCAN": 4.03, "PBEsol": 4.33, "RPBE": 3.78}}, "along [1-210]": {"carried_in_r²SCAN_by": "Se in place of Ru, with one Ru vacancy", "activation_energy_eV": {"r²SCAN": 3.58, "PBEsol": 3.95, "RPBE": 3.36}}, "along [10-1-2]": {"carried_in_r²SCAN_by": "Se in place of Ru, with one Ru vacancy", "activation_energy_eV": {"r²SCAN": 4.15, "PBEsol": 4.43, "RPBE": 3.85}}, "segregation_energy_eV_negative_if_bound": {"r²SCAN": -0.86, "PBEsol": -0.86, "RPBE": -0.77}, "easiest_top_over_the_lowest_state_in_the_perfect_crystal_eV": {"r²SCAN": 2.72, "PBEsol": 3.09, "RPBE": 2.59}, "easiest_direction_less_the_perfect_crystal_eV": {"r²SCAN": -0.45, "PBEsol": -0.38, "RPBE": -0.42}, "agreement": "The methods agree on the sign. In r²SCAN, PBEsol and RPBE the activation energy is lower along the boundary. They span 0.07 eV, or 16% of the largest.", "with_the_segregation_energy_counted": {"about": "That difference plus the segregation energy is the change in the activation energy of the flux of Se, while it's dilute and in equilibrium with the perfect crystal. A strongly bound one soon fills its sites, and then gains less.", "easiest_direction_less_the_perfect_crystal_eV": {"r²SCAN": -1.31, "PBEsol": -1.24, "RPBE": -1.19}, "agreement": "The methods agree on the sign. In r²SCAN, PBEsol and RPBE that flux has a lower activation energy along the boundary. They span 0.12 eV, or 9% of the largest."}, "log10_rates": {"about": "The common logarithm of (kT/h) exp(−E/kT), per second, with that activation energy as E. The prefactor is assumed, and entropies and correlation are left out, so it may be off by a few powers of ten.", "at_100_C": {"easiest direction": {"r²SCAN": -35.5, "PBEsol": -40.5, "RPBE": -32.5, "spread": 8.0}, "perfect crystal": {"r²SCAN": -41.5, "PBEsol": -45.6, "RPBE": -38.2, "spread": 7.4}}, "at_400_C": {"easiest direction": {"r²SCAN": -13.7, "PBEsol": -16.4, "RPBE": -12.0, "spread": 4.4}, "perfect crystal": {"r²SCAN": -17.0, "PBEsol": -19.3, "RPBE": -15.2, "spread": 4.1}}}}, "structures": {"of": "Se in place of Ru, with one Ru vacancy, at the boundary, relaxed in r²SCAN", "cell_A": [[6.7603, -4.8633, 0.0], [6.7603, 4.8633, 0.0], [0.0, 0.0, 28.8611]], "boundary_at_z_A": 14.43, "symbols": "Ru Ru Ru Ru Ru Ru Ru Ru Ru Ru Ru Ru Ru Ru Ru Ru Ru Ru Ru Ru Ru Ru Ru Ru Ru Ru Ru Ru Ru Ru Ru Ru Ru Ru Ru Ru Ru Ru Ru Ru Ru Ru Ru Ru Ru Ru Ru Ru Ru Ru Ru Ru Ru Ru Ru Ru Ru Ru Ru Ru Ru Ru Ru Ru Ru Ru Ru Ru Ru Ru Ru Ru Ru Ru Ru Ru Ru Ru Ru Ru Ru Ru Ru Ru Ru Ru Ru Ru Ru Ru Ru Ru Ru Ru Ru Ru Ru Ru Ru Ru Ru Ru Ru Ru Ru Ru Ru Ru Ru Ru Ru Ru Ru Ru Ru Ru Ru Ru Ru Ru Ru Ru Ru Ru Ru Ru Ru Ru Ru Ru Ru Ru Ru Ru Ru Ru Ru Ru Se", "lowest_form_A": [[2.03, 2.2, 0.0], [0.68, 4.43, 0.0], [0.68, 0.77, 1.88], [0.68, 0.77, 26.98], [4.73, 2.2, 0.0], [3.38, 4.43, 0.0], [3.38, 0.77, 1.88], [3.38, 0.77, 26.98], [7.44, 2.2, 0.0], [6.08, 4.43, 0.0], [6.08, 0.77, 1.88], [6.08, 0.77, 26.98], [10.14, 2.2, 0.0], [8.79, 4.43, 0.0], [8.79, 0.77, 1.88], [8.79, 0.77, 26.98], [12.84, 2.2, 0.0], [11.49, 4.43, 0.0], [11.49, 0.77, 1.88], [11.49, 0.77, 26.98], [0.68, 3.35, 2.28], [2.03, 1.85, 3.98], [-0.68, 4.47, 4.3], [0.67, 2.98, 6.03], [2.02, 0.74, 6.38], [-0.68, 4.11, 8.09], [0.67, 1.87, 8.44], [2.03, 0.39, 10.15], [-0.7, 3.01, 10.5], [0.68, 1.51, 12.2], [0.67, 4.1, 12.56], [-0.69, 2.7, 14.43], [0.67, 4.1, 16.3], [0.68, 1.51, 16.66], [-0.7, 3.01, 18.36], [2.03, 0.39, 18.71], [0.67, 1.87, 20.43], [-0.68, 4.11, 20.77], [2.02, 0.74, 22.49], [0.67, 2.98, 22.83], [-0.68, 4.47, 24.56], [2.03, 1.85, 24.88], [0.68, 3.34, 26.58], [3.38, 3.35, 2.28], [4.73, 1.85, 3.98], [2.03, 4.47, 4.3], [3.38, 2.99, 6.03], [4.73, 0.74, 6.38], [2.03, 4.11, 8.09], [3.38, 1.86, 8.44], [4.73, 0.38, 10.15], [2.03, 2.98, 10.49], [3.4, 1.51, 12.25], [3.37, 4.08, 12.55], [2.1, 2.69, 14.43], [3.37, 4.07, 16.31], [3.4, 1.51, 16.61], [2.03, 2.98, 18.38], [4.72, 0.38, 18.71], [3.38, 1.86, 20.43], [2.03, 4.11, 20.78], [4.73, 0.74, 22.48], [3.38, 2.99, 22.83], [2.03, 4.47, 24.56], [4.73, 1.85, 24.88], [3.38, 3.34, 26.58], [6.08, 3.34, 2.28], [7.44, 1.86, 3.99], [4.73, 4.47, 4.3], [6.08, 2.98, 6.03], [7.43, 0.74, 6.38], [4.73, 4.11, 8.09], [6.08, 1.87, 8.43], [7.44, 0.38, 10.15], [4.73, 3.0, 10.51], [6.08, 1.5, 12.17], [6.04, 4.09, 12.52], [4.67, 2.65, 14.43], [6.05, 0.42, 14.43], [6.04, 4.09, 16.34], [6.08, 1.5, 16.69], [4.73, 3.0, 18.35], [7.44, 0.38, 18.71], [6.08, 1.87, 20.43], [4.73, 4.11, 20.77], [7.43, 0.74, 22.48], [6.08, 2.98, 22.83], [4.73, 4.47, 24.56], [7.44, 1.86, 24.88], [6.08, 3.34, 26.58], [8.79, 3.34, 2.28], [10.14, 1.86, 3.99], [7.44, 4.47, 4.31], [8.79, 2.98, 6.03], [10.14, 0.74, 6.38], [7.44, 4.12, 8.09], [8.79, 1.87, 8.43], [10.14, 0.38, 10.14], [7.45, 3.0, 10.5], [8.79, 1.5, 12.17], [8.82, 4.07, 12.52], [7.44, 2.63, 14.43], [8.79, 0.42, 14.43], [8.82, 4.07, 16.34], [8.79, 1.5, 16.69], [7.45, 3.0, 18.37], [10.14, 0.38, 18.72], [8.79, 1.87, 20.44], [7.44, 4.11, 20.77], [10.14, 0.74, 22.48], [8.79, 2.98, 22.83], [7.44, 4.47, 24.56], [10.14, 1.86, 24.88], [8.79, 3.34, 26.58], [11.49, 3.34, 2.28], [12.84, 1.85, 3.98], [10.14, 4.47, 4.3], [11.49, 2.98, 6.03], [12.84, 0.74, 6.38], [10.14, 4.12, 8.08], [11.49, 1.87, 8.43], [12.84, 0.38, 10.16], [10.13, 3.0, 10.48], [11.48, 1.5, 12.17], [11.49, 4.1, 12.56], [10.14, 2.66, 14.43], [11.47, 0.41, 14.43], [11.49, 4.1, 16.3], [11.48, 1.5, 16.69], [10.13, 3.0, 18.38], [12.84, 0.38, 18.7], [11.49, 1.87, 20.43], [10.14, 4.12, 20.78], [12.84, 0.74, 22.48], [11.49, 2.98, 22.83], [10.14, 4.47, 24.56], [12.84, 1.85, 24.88], [11.49, 3.34, 26.58], [0.95, 0.42, 14.43]], "top_of_the_easiest_route_A": [[2.03, 2.2, 0.0], [0.68, 4.43, 0.0], [0.68, 0.77, 1.88], [0.68, 0.77, 26.98], [4.73, 2.2, 0.0], [3.38, 4.43, 0.0], [3.38, 0.77, 1.88], [3.38, 0.77, 26.98], [7.44, 2.2, 0.0], [6.08, 4.43, 0.0], [6.08, 0.77, 1.88], [6.08, 0.77, 26.98], [10.14, 2.2, 0.0], [8.79, 4.43, 0.0], [8.79, 0.77, 1.88], [8.79, 0.77, 26.98], [12.84, 2.2, 0.0], [11.49, 4.43, 0.0], [11.49, 0.77, 1.88], [11.49, 0.77, 26.98], [0.67, 3.34, 2.28], [2.03, 1.85, 3.97], [-0.68, 4.47, 4.29], [0.67, 2.98, 6.01], [2.03, 0.74, 6.36], [-0.68, 4.12, 8.06], [0.67, 1.87, 8.41], [2.02, 0.38, 10.14], [-0.68, 2.99, 10.45], [0.69, 1.48, 12.13], [0.72, 4.14, 12.41], [0.72, 4.14, 16.45], [0.69, 1.48, 16.73], [-0.67, 2.99, 18.41], [2.02, 0.37, 18.72], [0.67, 1.87, 20.45], [-0.68, 4.12, 20.8], [2.03, 0.74, 22.5], [0.67, 2.98, 22.85], [-0.68, 4.47, 24.57], [2.03, 1.85, 24.89], [0.68, 3.34, 26.58], [3.38, 3.34, 2.28], [4.73, 1.85, 3.97], [2.03, 4.47, 4.29], [3.38, 2.98, 6.02], [4.73, 0.74, 6.36], [2.03, 4.11, 8.06], [3.37, 1.87, 8.4], [4.73, 0.39, 10.1], [2.02, 3.0, 10.44], [3.37, 1.5, 12.17], [3.36, 4.1, 12.51], [2.03, 2.7, 14.43], [3.49, 0.4, 14.43], [3.36, 4.1, 16.35], [3.37, 1.5, 16.7], [2.02, 3.0, 18.43], [4.73, 0.39, 18.76], [3.37, 1.87, 20.46], [2.03, 4.11, 20.8], [4.73, 0.74, 22.5], [3.38, 2.98, 22.85], [2.03, 4.47, 24.57], [4.73, 1.85, 24.89], [3.38, 3.34, 26.58], [6.08, 3.34, 2.28], [7.44, 1.86, 3.97], [4.73, 4.47, 4.29], [6.08, 2.99, 6.01], [7.43, 0.75, 6.36], [4.72, 4.11, 8.07], [6.08, 1.87, 8.41], [7.44, 0.38, 10.1], [4.75, 2.99, 10.5], [6.08, 1.49, 12.26], [6.06, 4.06, 12.56], [4.83, 2.62, 14.43], [6.06, -1.02, 14.43], [6.06, 4.06, 16.3], [6.08, 1.49, 16.6], [4.75, 2.99, 18.36], [7.44, 0.39, 18.76], [6.08, 1.87, 20.45], [4.72, 4.11, 20.79], [7.44, 0.75, 22.5], [6.08, 2.99, 22.85], [4.73, 4.47, 24.57], [7.44, 1.86, 24.89], [6.08, 3.34, 26.59], [8.79, 3.34, 2.28], [10.14, 1.86, 3.98], [7.43, 4.47, 4.3], [8.79, 2.99, 6.01], [10.14, 0.74, 6.36], [7.44, 4.11, 8.06], [8.79, 1.87, 8.4], [10.15, 0.38, 10.14], [7.42, 2.98, 10.48], [8.79, 1.53, 12.17], [8.8, 4.1, 12.58], [7.45, 2.66, 14.43], [8.72, 0.41, 14.43], [8.8, 4.1, 16.28], [8.79, 1.53, 16.69], [7.42, 2.98, 18.38], [10.15, 0.38, 18.72], [8.79, 1.87, 20.46], [7.44, 4.11, 20.8], [10.14, 0.74, 22.5], [8.79, 2.99, 22.85], [7.43, 4.47, 24.57], [10.14, 1.85, 24.89], [8.79, 3.34, 26.59], [11.49, 3.34, 2.28], [12.84, 1.86, 3.98], [10.14, 4.47, 4.29], [11.49, 2.98, 6.01], [12.84, 0.74, 6.36], [10.14, 4.11, 8.07], [11.49, 1.87, 8.41], [12.85, 0.37, 10.14], [10.12, 3.02, 10.47], [11.47, 1.48, 12.1], [11.44, 4.13, 12.41], [10.18, 2.68, 14.43], [11.39, 0.34, 14.43], [11.44, 4.13, 16.45], [11.47, 1.48, 16.76], [10.12, 3.01, 18.39], [12.85, 0.37, 18.73], [11.49, 1.87, 20.45], [10.14, 4.11, 20.79], [12.84, 0.74, 22.5], [11.49, 2.98, 22.85], [10.14, 4.47, 24.57], [12.84, 1.86, 24.88], [11.49, 3.34, 26.59], [-0.11, 1.54, 14.43]]}, "run_times": ["search for forms and paths on the learned potential PET-MAD, 22 runs (95 to 141 atoms): 2 to 2,913 s each on 8 vCPUs (AMD EPYC, Intel Xeon).", "search for forms and paths on the learned potential PET-MAD, 2 runs (139 to 141 atoms): 1,333 to 5,826 s each on 16 vCPUs (AMD EPYC).", "force constants on the learned potential PET-MAD, from which DFT's optimiser starts, 15 runs (139 to 141 atoms): 32 to 184 s each on 8 vCPUs (AMD EPYC, Intel Xeon).", "r²SCAN relaxations of forms, paths and saddles in the DFT code, 20 runs (139 to 141 atoms): 16 to 133 s each on one H100.", "r²SCAN single point, with a search for lower electronic states, in the DFT code, 15 runs (139 to 141 atoms): 46 to 58 s each on one H100.", "PBEsol stresses of the perfect crystal, for its lattice, in the DFT code (2 atoms): 13 s on 16 vCPUs (AMD EPYC).", "PBEsol single point, with a search for lower electronic states, in the DFT code, 7 runs (139 to 141 atoms): 24 to 37 s each on one H100.", "RPBE stresses of the perfect crystal, for its lattice, in the DFT code (2 atoms): 13 s on 16 vCPUs (AMD EPYC).", "RPBE single point, with a search for lower electronic states, in the DFT code, 7 runs (139 to 141 atoms): 24 to 30 s each on one H100.", "r²SCAN single point, with a search for lower electronic states, in the DFT code (140 atoms): 725 s on 16 vCPUs (AMD EPYC).", "PBEsol single point, with a search for lower electronic states, in the DFT code (140 atoms): 348 s on 16 vCPUs (AMD EPYC).", "RPBE single point, with a search for lower electronic states, in the DFT code (140 atoms): 343 s on 16 vCPUs (AMD EPYC).", "r²SCAN relaxations of forms, paths and saddles in the DFT code, 5 runs (95 to 96 atoms): 254 to 558 s each on 8 vCPUs (AMD EPYC 9755).", "r²SCAN single point, with a search for lower electronic states, in the DFT code, 6 runs (95 to 96 atoms): 676 to 1,302 s each on 8 vCPUs (AMD EPYC, AMD EPYC 9755).", "PBEsol single point, with a search for lower electronic states, in the DFT code, 4 runs (95 to 96 atoms): 238 to 636 s each on 8 vCPUs (AMD EPYC, AMD EPYC 9755).", "RPBE single point, with a search for lower electronic states, in the DFT code, 4 runs (95 to 96 atoms): 251 to 533 s each on 8 vCPUs (AMD EPYC, AMD EPYC 9755)."]}